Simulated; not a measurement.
{"formula": "Fr2KAmF6", "space_group": "Fm-3m", "property": "effective masses", "method": {"name": "r²SCAN without spin–orbit coupling or phonons, as the bare bands' conductivity masses, averaged over each edge's carriers at 300 K", "program": "The DFT code and BoltzTraP2 26.3.1"}, "notes": ["The distance to the next band is the least at one k-point, among the states within 0.1 eV of the edge.", "The masses are averaged over magnetic domains.", "A density-of-states mass is that of one band with both spins which would hold as many carriers.", "The moments are held in their order, which a real crystal may have lost at 300 K. Another order, even of nearly the same energy, can halve or double a heavy mass.", "Values are capped at 50 mₑ. A heavier mass is only rough, and the interpolation's noise can make it far too light.", "In reality an actinide's 5f bands are much changed by spin–orbit coupling and by correlation, which are left out, so the figures for any edge that is made of them are only a rough guide.", "The remaining notes are on the crystal's structure and ground state.", "Nearly all the compounds of Am and Fr from which the hull is built are copies of like elements' compounds, so a missing competing phase is likelier than usual.", "A partly filled 5f shell has several states in r²SCAN, and a calculation can end in one that is up to 0.1 eV per atom above the lowest, with another gap and another ranking of the magnetic orders. In our tests against measurement, r²SCAN bound trivalent americium too weakly, by about 0.8 eV for each Am atom, and tetravalent by 0.4. So it can make americium divalent where it really isn't.", "The ground state's moments on americium are the spins alone, without the orbital moments that spin–orbit coupling brings. In trivalent americium, the usual kind, the orbital moment cancels the spin, so americium may really have no moment.", "r²SCAN puts the filled 5f levels of americium too high and the empty ones too low, so the real gap may be much wider than r²SCAN's, as it was by 1.5 to 2 eV in our tests of three dioxides.", "With spin–orbit coupling a gap in r²SCAN is usually too narrow, so it needn't be nearer the real one than the gap without.", "r²SCAN can choose the wrong magnetic order, or give one to a crystal that really has none."], "caution": "Some of these results are doubtful; see the notes after them.", "structure": {"cell": {"a": 9.677}, "sites": [["Fr", "8c", 0.25, 0.25, 0.25], ["K", "4a", 0, 0, 0], ["Am", "4b", 0.5, 0.5, 0.5], ["F", "24e", 0.2652, 0, 0]], "relaxed_in": "r²SCAN", "starting_structure": "a guess, made by putting other elements into another crystal's structure, with its cell estimated from like compounds, by learned potentials and a fit to DFT's volumes"}, "values": {"electron_mass_mₑ": "over 50", "electron_density_of_states_mass_mₑ": 16, "effective_density_of_conduction_states_at_300_K_per_cm3": 1.6e+21, "conduction_bottom_at": "L", "distance_to_the_next_conduction_band_of_its_spin_eV": 1.6, "distance_to_the_conduction_bottom_of_the_other_spin_eV": 1.76, "hole_mass_mₑ": "over 50", "hole_density_of_states_mass_mₑ": 33, "effective_density_of_valence_states_at_300_K_per_cm3": 4.7e+21, "valence_top_at": "Γ", "distance_to_the_next_valence_band_of_its_spin_eV": 0.0, "distance_to_the_valence_top_of_the_other_spin_eV": "over 3"}, "ground_state": {"method": "r²SCAN", "program": "dft", "energy_above_hull_meV_per_atom": 0, "magnetic_order": "ferromagnetic", "kind_of_order_is_decided_in_this_method": false}, "notes_on_the_results": {"notes": ["Electrons, whose edge lies at L: 160 mₑ in all directions. Their density-of-states mass, that of one band with both spins which would hold as many carriers as all their valleys do, is 15.8 mₑ. At the edge's own wavevector, the next band of its spin lies 3.60 eV higher. Among the states within 0.1 eV of the edge, that vertical distance falls to about 1.60 eV. The other spin's edge lies about 1.76 eV higher.", "Holes, whose edge lies at Γ: 260 mₑ in all directions. Their density-of-states mass, that of one band with both spins which would hold as many carriers as all their valleys do, is 32.7 mₑ. Two bands of one spin meet at the edge, to within 5 meV. The other spin's edge lies about 4.15 eV lower.", "The gap of these bands, 0.88 eV, is well under HSE06's, 3.69, so their edges may be other states than the real ones, or have other shapes.", "The remaining notes are on the crystal's structure and ground state.", "The magnetic order is undecided, since the lowest states are too close to rank with confidence.", "A distortion to a lower symmetry strains the crystal by up to 0.6% and shifts atoms by up to 0.07 Å, which is averaged out in the structure that is given."], "on_the_method": {"known_error": "We have no test on magnets or on bands as narrow as its electrons' and holes', whose masses depend strongly on the functional, and whose real carriers often hop as small polarons."}}, "run_times": {"this_property": ["r²SCAN single point with band energies, 4 runs (10 atoms, 6×6×6 k-mesh, spin-polarised): from 12 s (bands at 32 k-points) to 70 s (bands at 320 k-points) on 16 vCPUs, summing to 2.4 min.", "BoltzTraP2, band interpolation and Boltzmann transport (10 atoms, 4 bands, 32 irreducible k-points): 5 s on 4 vCPUs (AMD EPYC).", "Together these used 39 vCPU-minutes."]}}